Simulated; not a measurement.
{"formula": "Sr6PtZn2", "space_group": "P2_1/c", "property": "magnetic ground state among collinear orders", "method": {"name": "r²SCAN", "program": "dft", "known_error": "On metals with no moment on V to Ni or in an f shell in our tests, it told rightly whether a magnet has a net moment or is an antiferromagnet in 4 of 7, gave moments to 7 of 18 that have no magnetic order, and made weak magnets' moments several times too large. Its competing phases and elements may have used any of our builds. Put on one zero, their energies agreed within 0.13 meV per atom in nine of ten, but about one magnetic run in fifty ended in another state."}, "notes": ["The moments are spins alone, and a site's is that within a sphere whose radius is about 0.4 of its atom's shortest bond.", "The values with spin–orbit coupling rest on a further run, with no atom moved and the spins started along c. All the others leave it out.", "The polarisation is averaged over about 0.1 eV."], "caution": "Some of these results are doubtful; see the notes after them.", "structure": {"cell": {"a": 7.47, "b": 8.471, "c": 13.446, "beta": 123.1}, "sites": [["Sr", "4e", 0.1036, 0.0383, 0.2453], ["Sr", "4e", 0.2263, 0.6887, 0.0659], ["Sr", "4e", 0.3924, 0.1726, 0.0643], ["Pt", "2a", 0, 0, 0], ["Zn", "4e", 0.3014, 0.1135, 0.7496]], "relaxed_in": "r²SCAN", "starting_structure": "a calculated one from the Alexandria database"}, "values": {"magnetic_order": "ferromagnetic", "kind_of_order_is_decided_in_this_method": true, "net_moment_μB_per_formula_unit": 0.24, "magnetisation_T": 0.008, "site_moments_μB": {"Zn": 0.09}, "spin_polarisation_at_fermi_level_percent": 0, "with_spin_orbit": {"net_spin_moment_μB_per_formula_unit": 0.19}, "without_it_on_the_same_k_points": {"net_spin_moment_μB_per_formula_unit": 0.18}, "list_of_orders": [{"order": "parallel spins", "energy_meV_per_magnetic_atom": 0}, {"order": "parallel spins with another filling of the orbitals", "energy_meV_per_magnetic_atom": 5.8}, {"order": "no moments", "energy_meV_per_magnetic_atom": 23}]}, "ground_state": {"method": "r²SCAN", "program": "dft", "energy_above_hull_meV_per_atom": 44}, "notes_on_the_results": {"notes": ["By their coarse meshes of k-points, the list's energies can be several meV off.", "DFT often gives a metal weak moments that the real one lacks, so this one's may not be real.", "This is the lowest state found from seven collinear starts. The list's distances and energies, per Zn, are from rougher runs with fewer k-points, on the structure relaxed from parallel spins. With the two compared states relaxed and with the full k-points, the best other state lies 21 meV per Zn higher."]}}